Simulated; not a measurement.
{"formula": "CaAgMgF6", "space_group": "P4_2nm", "property": "orbital make-up of the electronic states", "method": {"name": "r²SCAN, with Löwdin's projections of the states", "program": "our DFT code", "known_error": "In our tests on 61 crystals, our DFT code and VASP agreed within 0.05 eV on a centre and 1 point on a share nine times in ten, but another choice of orbitals often changes a share by 10 to 60% of itself, and typically moves a centre by 0.1 eV, or by 0.3 for an early metal's d and 0.7 for a metal's p."}, "notes": ["Our DFT code projects the states on free atoms' orbitals, made orthogonal by Löwdin's method, and our own script averages over energy, so counts and shares are approximate.", "A shell's centre is the mean energy of the middle 80% of its filled states, over all its element's atoms, and its marks are the means around their 10% and 90% points. Its count includes its share of the bonds, so a formally empty shell has one too.", "What a shell has below the lowest energy that is counted, as in the 2s bands of N, O and F, is left out, so its count can be short.", "Energies are from the valence-band top, and states are counted down to −12 eV. A shell may have gaps between its marks, so its centre is a mean and needn't be a level. Weight in a distant band can pull a mark far out, and the centre too.", "The shares of the highest filled and the lowest empty state are means over any states that are degenerate with them. Those within 0.3 eV can differ, since a flatter band nearby can outweigh that state.", "The rest of the states lies in shells that aren't named, such as most elements' outer s, or in no orbital, as between the atoms. Most metals' empty p shells aren't projected on, so their neighbours' counts and shares take in part of that weight.", "The empty d shell of Ca is projected on for the shares, and not for the counts.", "The d shell of Ca is wide enough to take in part of the neighbours' states, so its weight in the filled states can be too high.", "The remaining notes are on the crystal's structure and ground state.", "r²SCAN can choose the wrong magnetic order, or give one to a crystal that really has none."], "caution": "The crystal's structure or ground state is in some doubt; see the notes after the results.", "values": {"filled_shells": {"Ag 4d": {"electrons_per_atom": 9.3, "centre_eV": -2.44, "lower_mark_eV": -4.6, "upper_mark_eV": -0.5}, "F 2p": {"electrons_per_atom": 5.8, "centre_eV": -2.92, "lower_mark_eV": -4.4, "upper_mark_eV": -1.5}}, "shares_within_0.3_eV_of_the_valence_band_top_percent": {"Ag 4d": 55, "F 2p": 43, "the rest": 2}, "shares_within_0.3_eV_of_the_conduction_band_bottom_percent": {"Ag 4d": 62, "F 2p": 35, "Ca 3d": 1, "the rest": 3}, "shares_of_the_highest_filled_state_percent": {"Ag 4d": 55, "F 2p": 43, "the rest": 2}, "shares_of_the_lowest_empty_state_percent": {"Ag 4d": 62, "F 2p": 34, "Ca 3d": 1, "the rest": 3}}, "structure": {"cell": {"a": 4.888, "c": 10.283}, "sites": [["Ag", "2a", 0, 0, 0], ["Ca", "2a", 0, 0, 0.3279], ["Mg", "2a", 0, 0, 0.6662], ["F", "4c", 0.185, 0.185, 0.8129], ["F", "4c", 0.1958, 0.1958, 0.5108], ["F", "4c", 0.2173, 0.2173, 0.1653]], "relaxed_in": "r²SCAN", "starting_structure": "a calculated one from the Alexandria database"}, "ground_state": {"method": "r²SCAN", "program": "our DFT code", "energy_above_hull_meV_per_atom": 86, "magnetic_order": "antiferromagnetic"}, "notes_on_the_results": {"notes": ["The remaining notes are on the crystal's structure and ground state.", "Without a U, the gap in r²SCAN of a compound with moments on an open d shell can be several times too narrow."]}, "run_times": {"this_property": ["Our DFT code, r²SCAN single point with density of states, 2 runs (36 atoms, 54 k-points, 432-point k-mesh for the density of states, spin-polarised): 4.8 min each on 16 vCPUs (AMD EPYC).", "Of these, the runs added for the analysis of the shells (methods run: r²SCAN) used 76 vCPU-minutes.", "Of these, the runs added for the analysis of the band edges (methods run: r²SCAN) used 77 vCPU-minutes.", "A calculation may also rest on runs that weren't added for it."]}}